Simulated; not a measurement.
{"formula": "CePd2Ga2", "space_group": "P4/nmm", "property": "Bader charges", "method": {"name": "r²SCAN, with Bader's analysis of the density", "program": "our DFT code", "known_error": "In our tests on over 100 crystals, our DFT code's and VASP's mean charges of an element differed by 0.01 e in the median, and by about 0.3 e at most, in perchlorates, where our DFT code's match a calculation with all the electrons."}, "notes": ["Sites are numbered by element in the order of the structure's list, and are given only where an element's atoms differ by 0.05 e or more.", "A Bader charge is not an oxidation state: in a salt it's usually smaller, and in an alloy it also counts how the atoms share the space.", "Our own script averages the atoms' charges, and gives any maximum of the density on a bond between two like atoms of a non-metal or metalloid to those atoms.", "Electrons between the atoms, as in an electride, count as an atom's unless the density has a maximum there.", "The remaining notes are on the crystal's structure and ground state.", "r²SCAN leaves the 4f electron of trivalent Ce at the Fermi level, which can make an insulator a metal. A partly filled 4f shell has several states in r²SCAN, and a calculation can end in one that is up to 0.1 eV per atom above the lowest.", "r²SCAN can give a metal moments that are too large, or that the real one lacks, and can choose the wrong order."], "caution": "The crystal's structure or ground state is in some doubt; see the notes after the results.", "values": {"mean_charges_e": {"Ce": 1.59, "Pd": -0.95, "Ga": 0.15}, "charges_of_unlike_sites_e": {"Pd1": -0.77, "Pd2": -1.12}, "mean_basin_volumes_Å3": {"Ce": 21.4, "Pd": 21.6, "Ga": 15.9}}, "structure": {"origin_choice": 2, "cell": {"a": 4.349, "c": 10.18}, "sites": [["Ce", "2c", 0.25, 0.25, 0.2525], ["Pd", "2a", 0.75, 0.25, 0], ["Pd", "2c", 0.25, 0.25, 0.63], ["Ga", "2b", 0.75, 0.25, 0.5], ["Ga", "2c", 0.25, 0.25, 0.8742]], "relaxed_in": "r²SCAN", "starting_structure": "a calculated one from the Materials Project"}, "ground_state": {"method": "r²SCAN", "program": "our DFT code", "energy_above_hull_meV_per_atom": 7, "magnetic_order": "antiferromagnetic", "kind_of_order_is_decided_in_this_method": false}, "notes_on_the_results": {"notes": ["The remaining notes are on the crystal's structure and ground state.", "The crystal lies 7 meV per atom above another structure of this formula, one from the Materials Project in space group P4/nmm, which starts out like this one and relaxes to a lower minimum.", "The magnetic order is undecided, since the lowest states are too close to rank with confidence."]}, "run_times": {"this_property": ["Our DFT code, r²SCAN single point with Bader charges (20 atoms, 256 k-points, spin-polarised): 83 s on 16 vCPUs (AMD EPYC)."]}}